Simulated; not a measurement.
{"formula": "VFeRh14", "space_group": "P4/mmm", "property": "relaxed structure and formation energy", "method": {"name": "r²SCAN", "program": "dft", "known_error": "On magnetic metals in our tests, it missed measured formation enthalpies by 0.08 eV per atom and volumes by 2% on average. Its competing phases and elements may have used any of our builds. Put on one zero, their energies agreed within 0.13 meV per atom in nine of ten, but about one magnetic run in fifty ended in another state."}, "notes": ["A learned potential took the relaxation's first steps, and DFT finished it. No distortion of lower symmetry was looked for, except any that an order of spins or orbitals brings, so the crystal may be unstable against one.", "The hull is built from a list of measured and predicted phases of these elements, in the same method. Most of those were relaxed by a learned potential and then loosely by DFT, which in a few left the potential's cell as it was.", "In our tests the cohesive energies of 22 transition metals missed by 0.4 eV per atom on average, and a compound carries its elements' errors in proportion.", "The states at the Fermi level are averaged over about 0.1 eV.", "A label such as Rh1 counts that element's sites, in the structure's order.", "The formation energy is relative to bcc V, ferromagnetic bcc Fe and fcc Rh.", "Our list of phases has no other structure of this formula, so none was compared.", "r²SCAN puts the magnetic metals Cr, Fe and Co too low in energy beside many of their compounds, so one that has been made can seem unstable, most of all where that element is among its competing phases. In our tests, the formation energies of CoSb, Co₂P, Zr₂Co, HfCo₂, FeGe, FeSi and Cr₃Si lay about 0.1 to 0.2 eV per atom above measured ones, but those of Pt's alloys with Cr or Fe (CrPt₃, FePt, FePt₃ and Fe₃Pt) lay about as far below.", "r²SCAN can give a metal moments that are too large, or that the real one lacks, and can choose the wrong order."], "values": {"formation_energy_eV_per_atom": -0.123, "energy_above_hull_meV_per_atom": 18, "cohesive_energy_eV_per_atom": 5.47, "band_gap_eV": 0.0, "states_at_fermi_level_per_eV_per_atom": 1.09, "unenhanced_sommerfeld_coefficient_mJ_per_K2_per_mol_of_atoms": 2.57, "density_g_per_cm3": 11.82, "volume_Å3_per_atom": 13.59, "magnetic_order": "antiferromagnetic", "kind_of_order_is_decided_in_this_method": true, "net_moment_μB_per_formula_unit": 0.0, "dimensions_of_bonding": 3, "is_polar": false, "nearest_neighbours_Å": {"V–Rh": 2.65, "Fe–Rh": 2.66, "Rh–Rh": 2.66}, "neighbours": {"V": "12 Rh (8 at 2.65 and 4 at 2.68 Å) [cuboctahedron]", "Fe": "12 Rh (8 at 2.66 and 4 at 2.68 Å) [cuboctahedron]", "Rh1, Rh2 and Rh3": "12 Rh at 2.68 to 2.70 Å [cuboctahedron]", "Rh4": "8 Rh at 2.66 Å, 2 V at 2.68 Å and 2 Fe at 2.68 Å [cuboctahedron]", "Rh5": "1 V at 2.65 Å, 10 Rh at 2.66 to 2.70 Å and 1 Fe at 2.66 Å [cuboctahedron]"}, "shortest_distances_of_other_pairs_Å": {"V–Fe": 3.79}, "lowest_mixture_of_other_formulas": [{"formula": "FeRh7", "space_group": "Fm-3m", "share_of_atoms": 0.5, "formation_energy_eV_per_atom": -0.065, "structure_is_from": "Alexandria"}, {"formula": "VRh5", "space_group": "Cmmm", "share_of_atoms": 0.375, "formation_energy_eV_per_atom": -0.291, "structure_is_from": "OQMD"}, {"formula": "Rh", "share_of_atoms": 0.125}], "energy_above_that_mixture_meV_per_atom": 18}, "structure": {"cell": {"a": 5.359, "c": 7.57}, "sites": [["V", "1a", 0, 0, 0], ["Fe", "1c", 0.5, 0.5, 0], ["Rh", "1b", 0, 0, 0.5], ["Rh", "1d", 0.5, 0.5, 0.5], ["Rh", "2e", 0, 0.5, 0.5], ["Rh", "2f", 0, 0.5, 0], ["Rh", "8r", 0.2488, 0.2488, 0.2463]], "relaxed_in": "r²SCAN", "before_relaxation": {"source": "a calculated one from the Alexandria database", "space_group": "P4/mmm", "cell": {"a": 5.408, "c": 7.659}, "sites": [["V", "1a", 0, 0, 0], ["Fe", "1c", 0.5, 0.5, 0], ["Rh", "1b", 0, 0, 0.5], ["Rh", "1d", 0.5, 0.5, 0.5], ["Rh", "2e", 0, 0.5, 0.5], ["Rh", "2f", 0, 0.5, 0], ["Rh", "8r", 0.2492, 0.2492, 0.2455]]}}, "run_times": {"relaxation_and_ground_state": ["The learned potential PET-OMat, first guess at the structure, which DFT may not use (16 atoms): 7 s on 4 vCPUs (AMD EPYC).", "r²SCAN single point, 2 runs (16 atoms, spin-polarised): 51 s (36 k-points) and 92 s (150 k-points, light settings) on 4 vCPUs (Intel Xeon).", "r²SCAN relaxation, 2 runs (spin-polarised): 57 s (16 atoms, 245 k-points, 5 steps) and 73 s (32 atoms, 5×5×5 k-mesh, 4 steps) on 16 vCPUs (Intel Xeon).", "r²SCAN single point, 4 runs (16 atoms, light settings): from 20 s (150 k-points) to 36 s (192 k-points, spin-polarised) on 4 vCPUs (Intel Xeon), summing to 2.0 min.", "r²SCAN single point, 8 runs (spin-polarised): from 15 s (16 atoms, 256 k-points, light settings) to 2.2 min (16 atoms, 972 k-points) on 16 vCPUs, summing to 6.9 min.", "r²SCAN single point with band energies (32 atoms, 360 k-points, bands at 58 k-points, spin-polarised): 2.8 min on 16 vCPUs (Intel Xeon).", "Together these used 3.5 vCPU-hours."]}}